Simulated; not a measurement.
{"fragment": "W(CO)5", "formula": "WC5O5", "face": "W(110)", "about": "Part of a network of reactions for the thermal atomic layer deposition of W on itself. The slab was cut from the crystal at rev-vdW-DF2's lattice (a = 3.172 Å), and is 6.7 Å thick, with its lowest 50% of atoms held. In rev-vdW-DF2's tests of this slab with Cl, CO and an adatom, a finer k-mesh than the energies' moved an energy of adsorption by up to 0.04 eV (2.1%), a wider cell (where the site was the same) by 0.010 eV (0.5%), and more held layers by 0.02 eV (0.8%), where the percentages are of those energies' mean size.", "method": "Plane-wave PAW DFT. rev-vdW-DF2 made the structures and vibrations, from starts that learned potentials proposed, and r²SCAN+rVV10, optB88-vdW and RPBE are single points on those structures. optB88-vdW is close kin to rev-vdW-DF2, so their agreement shows little, and RPBE has no dispersion, so it binds large fragments too weakly. A star marks what is adsorbed. Each fragment is alone in its cell on a clean face, where a film that grows is crowded and rough. Energies are electronic, with no zero-point energy unless they say so. The slab is W100, with its lowest 50 atoms held, in a cell of 1.78 nm² by 25 Å, with a dipole correction. Its k-mesh is 2×2 shifted for structures and 3×3 shifted for energies, which are extrapolated from a Gaussian smearing of 0.2 eV. Each energy had a search for lower electronic states. rev-vdW-DF2's also tested for a magnet, and the other methods have spin only where it found one. Free molecules and solids were relaxed in rev-vdW-DF2 too, in cells and meshes of their own, and each method has one cutoff for them and the slab. Atoms count as bonded within 1.22 times the sum of their covalent radii plus 0.1 Å, and hollows of different stacking aren't told apart. Wavenumbers are with the slab held still, so by the reduced mass the stretch of a bond to one of its atoms is too low, by up to about half where that atom is much the lighter.", "search": "The learned potential PET-MAD relaxed 112 starts, which were made by docking it at random sites. It then tried 96 changes to the lowest. Another learned potential relaxed 144 more starts. DFT relaxed 5 of the proposed structures. Its state came from none of those searches' starts, but from a second search or a saddle's descent.", "known_errors": ["Against 9 binding energies of H, O and small molecules on Ru, Rh and Ir, derived from measurements, the mean absolute error was 0.33 eV (29% of the mean size) in rev-vdW-DF2, 0.49 (43%) in r²SCAN+rVV10, 0.33 (29%) in optB88-vdW and 0.29 (25%) in RPBE. In rev-vdW-DF2, all of them were too strong. RPBE's error is mostly that of NH₃ and two alkanes, which it binds too weakly or not at all. In rev-vdW-DF2, 7 differences between them of over 0.2 eV (0.61 on average) were 25% off, and 100% had the right sign. So rev-vdW-DF2 missed our pass mark (0.2 eV and 25%, with differences under 50% off and 85% right in sign). Trends between faces are barely tested. No measured case had a halogen, a precursor or a large ligand, or was on Mo or a compound.", "In all 26 whole reactions that were checked against tabulated enthalpies (of metal halides, carbonyls and RuO₄), all four methods put the way from the gaseous precursor to the film too far uphill, by a mean 1.6 to 1.9 eV a molecule (47% to 57% of the mean size). Their spread doesn't show this error, and how it's shared among the steps is unknown.", "A random 75 early fragments were searched again, about three times as hard and from another seed. In rev-vdW-DF2 that found a state over 0.1 eV lower (3% of a mean formation energy) in 6 of them, by at most 0.8 eV. The larger ones among them had had about 50 to 65 starts on PET-MAD, where later ones have 112."], "first_starts_that_became_something_else_on_PET-MAD": {"W(CO)4* + CO*": 7, "W(OCCO)(CO)3*": 6, "WC(CO)4* + O*": 5, "W(CCO)(CO)3* + O*": 1, "others": 4}, "formation_energy_eV": {"reaction": "W(solid) + 5 CH4(g) + 5 H2O(g) → W(CO)5* + 15 H2(g)", "rev-vdW-DF2": 4.63, "r²SCAN+rVV10": 5.4, "optB88-vdW": 4.4, "RPBE": 7.2, "range": "2.80 eV, 52% of their mean size (1.00 eV without RPBE)", "signs": "agree"}, "in_rev-vdW-DF2": {"bonded": "W to 4 W; C to 3 W (×4); O to 1 W (×2)", "bonds_to_the_slab_Å": {"W1–W(s)": [2.63, 2.71, 3.02, 3.02], "C4–W(s)": [2.03, 2.43, 2.67], "C6–W(s)": [2.16, 2.29, 2.35], "O7–W(s)": [2.03], "C8–W(s)": [2.04, 2.42, 2.66], "C10–W(s)": [2.17, 2.29, 2.35], "O11–W(s)": [2.03]}, "own_bonds_Å": {"W1–C2": 2.08, "C2–O3": 1.15, "W1–C4": 2.65, "W1–O5": 2.25, "C4–O5": 1.24, "W1–C6": 2.11, "C6–O7": 1.35, "W1–C8": 2.63, "W1–O9": 2.24, "C8–O9": 1.25, "W1–C10": 2.11, "C10–O11": 1.35}, "bader_charge_e": -3.21, "bader_charges_e": {"W1": 1.39, "C2": 0.92, "O3": -1.06, "C4": 0.21, "O5": -1.12, "C6": -0.28, "O7": -1.03, "C8": 0.2, "O9": -1.12, "C10": -0.27, "O11": -1.03}, "work_function_eV": {"clean": 5.04, "with_it": 5.29}, "d_band_centre_of_the_bonded_atoms_when_clean_eV": 0.01, "largest_move_of_a_slab_atom_Å": 0.19, "wavenumbers_cm-1": "45 52 70 111 135 149 159 168 178 178 218 301 334 338 352 362 369 373 379 387 396 409 409 413 423 443 517 544 1060 1067 1437 1473 2019", "poses_and_their_eV_above_it_on_the_structures_mesh": [["W to 4 W; C to 3 W (×4); O to 1 W (×2)", 0.0], ["W to 4 W; C to 3 W (×3); O to 1 W; O to 2 W; O to 3 W", 0.58], ["W to 4 W; C to 2 W; C to 3 W (×2); O to 1 W (×2)", 0.58], ["W to 4 W; C to 2 W; C to 3 W (×2); O to 2 W; O to 1 W", 0.6], ["W to 4 W; C to 3 W (×3); O to 2 W (×2); O to 3 W", 0.69]], "structure_Å": "W1 0.00 0.00 2.06; C2 -0.56 -0.84 3.88; O3 -0.95 -1.41 4.79; C4 2.51 0.74 1.70; O5 2.06 0.47 2.83; C6 0.52 -1.99 1.59; O7 0.35 -3.23 2.10; C8 -0.14 2.60 1.70; O9 -0.25 2.09 2.83; C10 -2.05 -0.18 1.59; O11 -3.16 -0.75 2.10; W(s) -0.90 -1.28 -0.05; W(s) -1.82 1.34 0.07; W(s) 1.88 -1.28 0.07; W(s) 0.97 1.37 -0.07; W(s) 3.66 1.30 0.12; W(s) 0.05 -3.82 0.19; W(s) 0.01 3.88 0.12; W(s) -3.61 -1.23 0.19"}, "run_times": ["a search for a fragment's poses with the learned potential PET-MAD (111 atoms): 1,071 s on 16 vCPUs (Intel Xeon).", "relaxations with a learned potential, and not DFT (111 atoms): 38 s on one shared H100.", "rev-vdW-DF2 relaxation of a slab, 6 runs (100 to 111 atoms): 89 to 1,393 s each on 16 vCPUs (AMD EPYC, Intel Xeon).", "rev-vdW-DF2 single point on a slab, with a search for lower electronic states, 3 runs (100 to 111 atoms): 66 to 3,007 s each on 16 vCPUs (AMD EPYC, Intel Xeon).", "r²SCAN+rVV10 single point on a slab, with a search for lower electronic states, 2 runs (100 to 111 atoms): 385 to 431 s each on 16 vCPUs (AMD EPYC).", "optB88-vdW single point on a slab, with a search for lower electronic states, 2 runs (100 to 111 atoms): 130 to 346 s each on 16 vCPUs (AMD EPYC, Intel Xeon).", "RPBE single point on a slab, with a search for lower electronic states, 2 runs (100 to 111 atoms): 159 to 160 s each on 16 vCPUs (AMD EPYC, Intel Xeon).", "rev-vdW-DF2 force constants of an adsorbate by finite differences in the DFT code, 2 runs (111 atoms): 1,547 to 2,799 s each on 16 vCPUs (AMD EPYC, Intel Xeon)."]}